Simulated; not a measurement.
{"material": "amorphous SiO₂/largely crystalline HfO₂ with an oxide layer of 75% Li and 25% Na", "family": "dipole layers between amorphous silica and largely crystalline hafnia", "design": {"dopant": "Li", "codopant": "Na", "share": 25}, "added_cations_1e14_per_cm2": {"Li": 5.44, "Na": 1.81}, "method": "Learned potentials made this structure. NEP89 quenched the two films, and PET-MAD relaxed them, and then, with every mass set to 25 u, melted the middle of the stack at 5000 K, held it at 3200 K for 4.5 ps, cooled it to 1400 K in 9 ps and then to 100 K, and relaxed it. r²SCAN at 500 eV (PAW, Γ point, dipole correction) then relaxed it for up to 12 steps, towards 0.12 eV/Å. Atoms tagged 0 stayed where the potentials put them, and those tagged 2 moved as one body. The undoped stacks' and crystalline oxides' values were calculated beforehand in the DFT code, with the same PAW files. A threshold shift is the vacuum step of a blank, which is the same stack with a layer of HfO₂, less this stack's.", "check_against_measurements": "This method missed its check: for six elements, differences between mean shifts were 0.32 V off, where 0.25 was allowed and predicting no change gives 0.44. That supports a large change's direction, and not its size. The other quantities are unchecked. No measured shift was compared for Li. No measured shift was compared for Na.", "limits": "There is no silicon channel, gate metal or fixed charge, and the layer was put at the interface by hand. The potentials have no explicit long-range electrostatics. PET-MAD's energies favour large dipoles more than r²SCAN's do, so it probably exaggerates differences between layers. The slab's free faces can set its gap. The melt's height is fixed by an assumed volume for each oxide, which the added thickness mostly repeats.", "note": "This is one small glass. Its step scatters from glass to glass by 0.6 to 1.2 V, depending on the layer, so only the mean of many is a prediction. A state's shares are as the DFT code divides it among the atoms, and another division would give other shares.", "zero_of_the_shifts": "The blank only adds HfO₂ to HfO₂, which should shift nothing, yet its vacuum step lies 0.26 ± 0.05 V from that of the stack with no layer, for an unknown cause. So the zero of these shifts is unsure by about that much, and those from the blank were mostly more negative than the measured ones.", "threshold_shift_of_all_cells_V": {"mean": -1.028, "standard_error": 0.078, "cells": 127, "mean_from_the_stack_with_no_layer": -0.762}, "r2SCAN": {"vacuum_step_hafnia_less_silica_eV": -1.512, "slab_gap_eV": 3.471, "highest_filled_state_shares": {"O": 0.92, "Si": 0.04, "Hf": 0.0, "Li": 0.03, "Na": 0.01}, "lowest_empty_state_shares": {"O": 0.39, "Si": 0.0, "Hf": 0.61, "Li": 0.0, "Na": 0.0}, "threshold_shift_V": -0.073, "largest_force_left_eV_per_angstrom": 0.049, "dopants": {"Li": {"effective_coordination_number": 3.13, "oxygen_bond_angstrom": 1.923, "share_of_its_oxygens_on_Si": 0.87, "share_of_its_oxygens_on_Hf": 0.53}, "Na": {"effective_coordination_number": 4.02, "oxygen_bond_angstrom": 2.326, "share_of_its_oxygens_on_Si": 1.0, "share_of_its_oxygens_on_Hf": 0.0}}, "Si_O_Si_bridges": 40, "oxygens_on_one_Si": 16, "O_O_bonds": 0}, "structure_from_the_learned_potentials": {"cell_angstrom": [10.5, 10.5, 28.0], "elements": "O O Si O O O O Si O O O Si O O O Si O Si Si O O O O O O O Si O Si Si O O O Si O O Si O Si O Si O O O O Si O O Si O Si O O O O Si O O Si O O Si Si O O Si Si O Si Si O O O Hf O Hf O Hf Hf Hf Hf Hf O O O O O Hf O O O O O O O Hf O Hf O Hf O Hf O O Hf O Hf O Hf O O O Hf O O O O Hf O O O O O Hf O Hf Hf O O O Hf O Hf O O O O Hf O Hf O O O O O Li Li O O Li O Li Li Na Li Na", "tags": "011101100111100111110100110110010101000001100110000011000111101100001101111222121222221211121211222122211122121111222122121211211211111122222121111111111111", "positions_angstrom": [[8.967, 6.445, 8.512], [8.5, 1.19, 13.146], [2.572, 6.862, 15.596], [5.209, 6.587, 10.128], [9.405, 0.626, 8.398], [8.426, 6.533, 12.858], [9.254, 5.037, 10.69], [9.169, 3.607, 6.643], [5.308, 5.463, 5.684], [4.311, 2.424, 11.632], [7.746, 9.187, 12.767], [7.481, 7.675, 12.196], [1.469, 8.85, 12.198], [7.286, 8.563, 8.275], [1.901, 3.538, 7.925], [2.815, 8.999, 11.407], [8.363, 0.109, 10.682], [2.002, 4.285, 9.344], [9.701, 10.359, 9.815], [2.704, 9.308, 9.819], [4.008, 9.13, 7.764], [3.556, 4.79, 9.509], [6.119, 5.39, 8.117], [0.86, 5.498, 9.185], [1.39, 0.172, 14.149], [6.19, 0.7, 11.748], [3.455, 10.267, 8.76], [8.467, 3.807, 12.865], [2.177, 0.441, 15.476], [6.698, 5.622, 6.565], [3.082, 10.198, 5.602], [0.421, 0.482, 10.604], [2.336, 0.606, 7.936], [7.69, 0.211, 12.123], [7.866, 4.524, 6.218], [3.244, 5.493, 15.129], [9.377, 0.523, 6.771], [7.292, 7.122, 6.209], [1.704, 3.716, 6.322], [3.676, 7.601, 5.469], [1.979, 0.696, 6.341], [0.977, 7.28, 15.415], [2.384, 3.634, 13.012], [3.804, 6.419, 7.649], [4.608, 0.813, 9.283], [3.936, 3.576, 12.802], [4.556, 3.15, 14.285], [8.884, 2.026, 6.318], [8.414, 7.812, 9.186], [9.402, 3.874, 8.228], [4.685, 5.792, 8.84], [0.396, 0.261, 6.193], [1.534, 3.247, 10.409], [7.368, 2.684, 15.009], [2.661, 4.949, 5.759], [9.754, 5.168, 9.133], [0.123, 4.007, 5.96], [0.086, 5.364, 13.095], [8.637, 2.638, 14.007], [3.495, 7.517, 11.743], [7.73, 7.594, 10.617], [7.172, 8.71, 6.641], [9.216, 5.144, 12.324], [3.781, 10.322, 11.775], [8.358, 9.813, 6.272], [4.127, 9.036, 6.148], [3.829, 6.07, 6.066], [2.122, 2.226, 5.765], [4.796, 6.549, 11.7], [4.741, 0.958, 11.065], [5.762, 9.239, 5.976], [9.713, 8.77, 9.411], [7.392, 6.978, 18.75], [7.278, 3.132, 17.004], [5.346, 2.29, 16.829], [3.813, 9.44, 20.996], [0.311, 5.559, 22.476], [2.06, 1.604, 22.1], [4.085, 8.981, 16.718], [7.308, 4.196, 21.006], [5.693, 5.817, 18.387], [2.061, 6.856, 22.104], [9.051, 5.606, 20.525], [7.313, 8.004, 22.531], [9.049, 0.356, 20.513], [0.311, 8.002, 22.527], [3.796, 9.697, 18.666], [0.31, 4.193, 21.002], [7.432, 9.679, 18.937], [9.04, 4.454, 16.83], [7.198, 1.731, 18.576], [5.564, 8.326, 20.716], [5.695, 4.763, 16.668], [2.06, 5.605, 20.521], [8.963, 1.914, 16.92], [0.164, 8.403, 17.122], [7.308, 2.751, 22.529], [7.31, 9.442, 20.997], [9.057, 3.08, 20.713], [9.059, 5.782, 18.336], [9.06, 8.326, 20.713], [0.31, 9.441, 20.998], [7.305, 0.309, 22.471], [0.236, 4.41, 18.828], [7.337, 8.482, 17.382], [0.321, 9.658, 18.844], [9.056, 1.606, 22.099], [5.559, 3.08, 20.715], [2.027, 0.654, 18.426], [5.562, 5.608, 20.523], [1.98, 4.213, 16.915], [5.96, 7.267, 12.54], [0.134, 3.06, 16.876], [3.611, 1.779, 18.681], [3.812, 0.306, 22.47], [2.062, 3.077, 20.71], [0.311, 2.749, 22.522], [9.028, 0.592, 18.416], [5.558, 0.357, 20.511], [3.811, 8.001, 22.527], [7.268, 4.457, 18.782], [2.061, 8.326, 20.712], [8.934, 7.236, 16.761], [5.562, 6.855, 22.109], [5.882, 9.986, 16.862], [3.992, 3.841, 16.092], [5.558, 1.602, 22.1], [9.069, 9.691, 16.913], [3.869, 4.886, 18.794], [0.302, 0.309, 22.469], [5.373, 0.871, 18.379], [0.337, 1.747, 18.521], [1.956, 5.549, 18.421], [4.488, 5.055, 12.259], [2.756, 7.097, 17.251], [1.83, 9.766, 16.706], [7.307, 5.559, 22.487], [9.059, 6.857, 22.109], [3.807, 2.749, 22.529], [3.811, 4.193, 21.003], [2.058, 0.354, 20.517], [1.812, 1.751, 16.377], [3.81, 5.559, 22.478], [5.477, 7.502, 17.185], [0.338, 6.912, 18.443], [9.98, 6.523, 14.462], [0.881, 3.927, 13.879], [3.794, 0.245, 15.547], [3.4, 8.115, 14.99], [1.025, 1.794, 9.365], [10.091, 2.854, 14.761], [5.404, 1.454, 15.057], [0.354, 10.232, 12.531], [1.896, 5.708, 11.964], [1.879, 8.807, 13.96], [1.71, 1.783, 12.038]]}, "structure_after_r2SCAN": {"cell_angstrom": [10.5, 10.5, 28.0], "elements": "O O Si O O O O Si O O O Si O O O Si O Si Si O O O O O O O Si O Si Si O O O Si O O Si O Si O Si O O O O Si O O Si O Si O O O O Si O O Si O O Si Si O O Si Si O Si Si O O O Hf O Hf O Hf Hf Hf Hf Hf O O O O O Hf O O O O O O O Hf O Hf O Hf O Hf O O Hf O Hf O Hf O O O Hf O O O O Hf O O O O O Hf O Hf Hf O O O Hf O Hf O O O O Hf O Hf O O O O O Li Li O O Li O Li Li Na Li Na", "tags": "011101100111100111110100110110010101000001100110000011000111101100001101111222121222221211121211222122211122121111222122121211211211111122222121111111111111", "positions_angstrom": [[8.967, 6.445, 8.512], [8.421, 1.194, 13.053], [2.443, 7.024, 15.335], [5.164, 6.664, 10.092], [9.405, 0.626, 8.398], [8.34, 6.527, 12.851], [9.235, 5.067, 10.67], [9.169, 3.607, 6.643], [5.308, 5.463, 5.684], [4.318, 2.485, 11.556], [7.71, 9.188, 12.752], [7.433, 7.683, 12.174], [1.344, 8.848, 12.107], [7.286, 8.563, 8.275], [1.901, 3.538, 7.925], [2.725, 9.055, 11.388], [8.294, 0.08, 10.634], [2.0, 4.285, 9.343], [9.665, 10.356, 9.802], [2.676, 9.314, 9.795], [4.008, 9.13, 7.764], [3.564, 4.777, 9.497], [6.119, 5.39, 8.117], [0.86, 5.498, 9.185], [1.249, 0.357, 13.9], [6.098, 0.632, 11.734], [3.455, 10.267, 8.76], [8.342, 3.822, 12.72], [2.052, 0.638, 15.212], [6.698, 5.622, 6.565], [3.082, 10.198, 5.602], [0.367, 0.512, 10.585], [2.336, 0.606, 7.936], [7.615, 0.19, 12.068], [7.866, 4.524, 6.218], [3.148, 5.667, 14.889], [9.377, 0.523, 6.771], [7.292, 7.122, 6.209], [1.704, 3.716, 6.322], [3.676, 7.601, 5.469], [1.979, 0.696, 6.341], [0.844, 7.439, 15.157], [2.333, 3.688, 12.909], [3.804, 6.419, 7.649], [4.608, 0.813, 9.283], [3.883, 3.656, 12.674], [4.499, 3.278, 14.156], [8.884, 2.026, 6.318], [8.414, 7.812, 9.186], [9.402, 3.874, 8.228], [4.685, 5.792, 8.84], [0.396, 0.261, 6.193], [1.509, 3.229, 10.378], [7.213, 2.718, 14.811], [2.661, 4.949, 5.759], [9.754, 5.168, 9.133], [0.123, 4.007, 5.96], [-0.009, 5.375, 13.094], [8.51, 2.656, 13.852], [3.452, 7.606, 11.727], [7.704, 7.589, 10.605], [7.172, 8.71, 6.641], [9.145, 5.163, 12.289], [3.626, 10.433, 11.752], [8.358, 9.813, 6.272], [4.127, 9.036, 6.148], [3.829, 6.07, 6.066], [2.122, 2.226, 5.765], [4.737, 6.633, 11.655], [4.679, 0.988, 11.036], [5.762, 9.239, 5.976], [9.709, 8.766, 9.425], [7.244, 7.157, 18.415], [7.111, 3.299, 16.764], [5.187, 2.476, 16.618], [3.645, 9.603, 20.69], [0.143, 5.722, 22.17], [1.892, 1.766, 21.793], [3.948, 9.159, 16.419], [7.14, 4.359, 20.7], [5.541, 5.997, 18.075], [1.893, 7.019, 21.798], [8.883, 5.769, 20.218], [7.145, 8.167, 22.224], [8.881, 0.518, 20.206], [0.143, 8.164, 22.22], [3.638, 9.86, 18.366], [0.142, 4.356, 20.695], [7.26, 9.834, 18.624], [8.888, 4.639, 16.514], [7.033, 1.893, 18.328], [5.396, 8.488, 20.409], [5.578, 4.933, 16.388], [1.892, 5.768, 20.214], [8.803, 2.118, 16.724], [0.01, 8.582, 16.829], [7.14, 2.914, 22.222], [7.142, 9.605, 20.69], [8.889, 3.242, 20.406], [8.9, 5.955, 18.022], [8.892, 8.489, 20.406], [0.142, 9.604, 20.691], [7.137, 0.472, 22.164], [0.066, 4.577, 18.536], [7.183, 8.656, 17.046], [0.158, 9.812, 18.546], [8.888, 1.768, 21.792], [5.391, 3.242, 20.408], [1.886, 0.819, 18.141], [5.394, 5.771, 20.216], [1.774, 4.431, 16.602], [5.901, 7.33, 12.515], [-0.01, 3.223, 16.634], [3.455, 1.941, 18.424], [3.644, 0.469, 22.163], [1.894, 3.239, 20.403], [0.143, 2.912, 22.215], [8.87, 0.745, 18.129], [5.39, 0.519, 20.204], [3.643, 8.163, 22.22], [7.12, 4.64, 18.5], [1.893, 8.489, 20.406], [8.8, 7.401, 16.431], [5.394, 7.018, 21.802], [5.748, 10.167, 16.549], [3.836, 4.003, 15.89], [5.39, 1.765, 21.793], [8.92, 9.873, 16.608], [3.708, 5.043, 18.444], [0.134, 0.471, 22.162], [5.225, 1.025, 18.097], [0.199, 1.899, 18.249], [1.784, 5.732, 18.12], [4.436, 5.132, 12.169], [2.611, 7.284, 16.987], [1.676, 9.949, 16.409], [7.139, 5.722, 22.18], [8.891, 7.019, 21.802], [3.639, 2.911, 22.222], [3.643, 4.355, 20.697], [1.89, 0.516, 20.21], [1.715, 1.954, 16.116], [3.642, 5.721, 22.172], [5.318, 7.678, 16.89], [0.176, 7.081, 18.139], [9.768, 6.509, 14.474], [0.788, 3.885, 13.699], [3.662, 0.435, 15.286], [3.243, 8.287, 14.717], [0.952, 1.814, 9.326], [9.959, 2.887, 14.586], [5.321, 1.617, 14.859], [0.253, 10.293, 12.375], [1.8, 5.893, 12.011], [1.591, 8.925, 13.871], [1.726, 1.767, 11.984]]}, "run_times": ["melt and quench of 2 cells with the learned potential PET-MAD, 64 runs (156 atoms): 2,222 to 4,991 s each on 4 vCPUs (AMD EPYC, Intel Xeon).", "r²SCAN relaxation, 127 runs (156 atoms): 95 to 758 s each on 16 vCPUs (AMD EPYC, Intel Xeon).", "HSE06 single point, 4 runs (156 atoms): 324 to 595 s each on 16 vCPUs (AMD EPYC, Intel Xeon)."]}